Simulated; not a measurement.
{"formula": "BiPO4", "space_group": "P2_1/c", "property": "refractive index and optical absorption", "method": {"name": "r²SCAN by independent particles, moved to HSE06's gap, without excitons, local fields, phonons or spin–orbit coupling", "program": "dft", "known_error": "In our tests on 54 crystals with direct gaps over 1.2 eV, it missed the refractive index measured below the gap by 3% on average, while Abbe numbers were about a quarter too high, and absorption near the edge was often only half the measured."}, "notes": ["If p, d or f levels of Bi form a band edge, spin–orbit coupling mixes them, which can brighten a weak or forbidden transition, though not one that parity forbids, and can shrink the spread between polarisations.", "The onsets share the error of HSE06's gap. In our tests on 56 compounds of Tl, Pb or Bi, HSE06 without spin–orbit coupling missed the measured gap by 0.5 eV on average, and was usually too wide.", "Coordinates of k are in the reciprocal axes of the conventional cell.", "The remaining notes are on the crystal's structure and ground state.", "With spin–orbit coupling a gap in r²SCAN is usually too narrow, so it needn't be nearer the real one than the gap without."], "caution": "Some of these results are doubtful; see the notes after them.", "values": {"refractive_index_at_long_wavelengths": 2.0, "electronic_permittivity": 3.98, "refractive_index_at_589_nm": 2.03, "refractive_index_at_589_nm_by_polarisation": {"perpendicular to the ab plane": 2.02, "along b": 2.02, "along a": 2.07}, "birefringence_at_long_wavelengths": 0.045, "birefringence_at_589_nm": 0.047, "abbe_number": 37, "onset_of_direct_absorption_at_1_per_μm_eV": 5.46, "onset_above_band_gap_eV": 0.13, "onset_of_direct_absorption_at_10_per_μm_eV": 5.94, "direct_absorption_at_589_nm_per_μm": 0, "efficiency_of_an_ideal_solar_cell_0.5_μm_thick_by_direct_absorption_percent": 0.0}, "structure": {"cell": {"a": 6.486, "b": 6.966, "c": 8.172, "beta": 126.43}, "sites": [["Bi", "4e", 0.1979, 0.1429, 0.2858], ["P", "4e", 0.315, 0.6623, 0.2018], ["O", "4e", 0.1418, 0.6577, 0.6233], ["O", "4e", 0.1814, 0.5067, 0.2393], ["O", "4e", 0.3542, 0.6014, 0.0376], ["O", "4e", 0.4072, 0.2042, 0.1155]], "relaxed_in": "r²SCAN", "starting_structure": "a calculated one from the Materials Project"}, "measured": ["The measured optical gap is 3.8 eV, from a Tauc plot for an indirect gap, at an unstated temperature, by diffuse reflectance, on a powder, taken here to be of the form with space group P2_1/c (Pan et al., Catalysis Science & Technology, 2011).", "A measured optical gap includes the effect of vibrations, which usually narrow it, by as much as 1 eV in the widest gaps. The exciton's binding lowers it too, and only some calculations include that. It can lie above a calculated one where the gap is indirect or forbidden, or where it is read from a Tauc plot, which depends on the kind of transition that is assumed."], "ground_state": {"method": "r²SCAN", "program": "dft", "energy_above_hull_meV_per_atom": 0, "magnetic_order": "none"}, "notes_on_the_results": {"notes": ["Every transition is moved up by 0.89 eV, which makes the least direct gap 5.42 eV, as in HSE06. The band gap in HSE06 is 5.33 eV, and without phonons nothing is absorbed between the two.", "The transition across r²SCAN's least direct gap, at a point near k = (0.5, 0.28, 0), is weak: its Kane energy 2|p|²/m is 0.50 eV, as a mean over polarisations. The first transition at that point whose mean Kane energy is 1 eV or more lies 0.58 eV higher.", "Some polarisation reaches 1 per μm at 5.42 eV, and at 5.79 eV all of them do, a spread of 0.37 eV. The first polarisation lies at 17° from a and the last at 7° from c, 77° apart.", "Up to 12 eV, the mean ε₂, smoothed, has a peak of 7.8 at 7.9 eV.", "Spin–orbit coupling, which is left out, narrows the least direct gap by 0.71 eV, and may move the onsets by as much.", "The remaining notes are on the crystal's structure and ground state.", "Without spin–orbit coupling, a wide gap in r²SCAN of an oxide of Bi is typically within about 10% of the measured edge of absorption."]}, "run_times": {"this_property": ["HSE06 single point with band energies (24 atoms, 3×3×3 k-mesh, bands at 10 k-points): 40 s on 16 vCPUs (Intel Xeon).", "r²SCAN single point with independent-particle optics, 2 runs (24 atoms, 60 k-points): 36 s (1 k-point for the optics, 44 empty bands) and 12 min (67 empty bands) on 4 vCPUs (AMD EPYC).", "Together these used 62 vCPU-minutes."]}}